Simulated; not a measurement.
{"compound": "FeMn(acac)3(hfac)2", "formula": "C25H23F12FeMnO10", "g_per_mol": 822.2, "ligands_with_charges_guessed_from_their_bond_lengths": {"acac": "CC(=O)C=C(C)[O-], bound 1 by 2 O, 2 by 2 O to 2 metal atoms", "hfac": "FC(F)(F)C(=O)C=C([O-])C(F)(F)F, bound by 2 O"}, "crystal": "The start is a measured structure (at 100 K, Lieberman et al., 2015, doi:10.1039/C4SC04002C; COD 1518765). Some of its sites were disordered, and only one of each was kept. As it's used here, it's in P-1 and is made of molecules, with 2 C25H23F12FeMnO10 in a primitive cell.", "method": "Plane-wave PAW DFT in VASP 6.6.1, at 520 eV, without spin–orbit coupling. rev-vdW-DF2 relaxed the crystal, with its cell and in its starting symmetry unless a mode at Γ proved clearly unstable, and the free molecule. r²SCAN-D4, r²SCAN+rVV10 and, in all but the dearest crystals, PBE0-D4 are single points on those structures. The compound is taken to stay this crystal and to evaporate whole: melting, other crystal forms, the loss of a ligand and decomposition weren't calculated, so a value doesn't show that it can be sublimed. Each molecule is in a cube that keeps it over 9 Å from its images, with a dipole correction. The crystal's k-mesh is 2×2×1 for its energies, in a primitive cell of 9.5×11.9×16.2 Å, and repeats over at least 10.5 Å for its relaxation. PBE0's exact exchange is cut off at 7 Å in both phases. No larger or smaller molecule was tried in the vapour. Its vibrations weren't calculated, so it has no vapour pressure, and the crystal's stability is untested.", "known_errors": ["In a check against measurements, rev-vdW-DF2 met our marks for enthalpies and temperatures, but missed our mark for changes between like compounds. They're mostly halides, carbonyls, cyclopentadienyls and β-diketonates, with no amide or alkoxide. Some vibrations, single points and gases' shapes were redone after its first scores.", "On 69 measured crystals the enthalpy's mean error was 13% in rev-vdW-DF2, 13% in r²SCAN-D4, 19% in r²SCAN+rVV10 and 11% in PBE0-D4, with biases of +8%, +3%, +17% and +3%. Part of that is the measurements', as two of one compound differ by 13% on average, in the 39 that have several. In rev-vdW-DF2 the change between 92 like pairs was off by 14 kJ/mol (81% of its mean size), with the right sign in 40 of the 53 changes of 10 kJ/mol or more.", "On 29, the kelvins at which a measured pressure is reached were off by 8%, 12%, 8% and 12%, in that order of methods, and the pressures by a mean 1.0, 1.6, 1.0 and 1.7 powers of ten. For the 16 metal-organics, hypothetical packings included, log10 of the calculated pressure over the measured one averaged +1.2, +1.9, +0.1 and +2.4, and 9 M(acac)3's entropies of sublimation were 12 to 20% too high, which r²SCAN+rVV10's high enthalpies offset.", "Hypothetical packings were off by 24% in 25 enthalpies and 15% in 6 temperatures, in rev-vdW-DF2. The worst temperature, ZrBr4's, was off by -44%.", "A second DFT program, our DFT code, repeated 44 early crystals' static energies on the same structures. It differed by a mean 1.5% in r²SCAN+rVV10, but was always lower in rev-vdW-DF2: by 4 to 7% for compounds with carbon, and by up to 18% for halides.", "In small crystals, 680 eV (six tested) or finer grids (five) moved the static energies by 0.6% at most. Another 3 Å on the least vacuum and the mesh's least repeat (eleven) moved them by up to 0.3%, or 2% in SbI3. A larger cell for the vibrations moved six crystals' entropies by up to 1.6%, and their lowest optical modes by up to 7%, but in 39 whose first cell had forces of over 0.04 eV/Å it moved the entropy by up to 6%, and in 17 of those a low mode by 10 to 58%. ", "For a random 30 early molecules of over 35 atoms, a longer search of the gas's shapes, from another seed, gained at most 0.6 kJ/mol (0.3% of the static energy). "], "spin": {"net_unpaired_electrons": "10", "about": "The lowest that a first search found in r²SCAN, for the molecule in its starting shape. It's held in both phases, with the crystal's molecules parallel. The others may differ in a metal's own spin, and so needn't be a ladder of couplings. A second search started with some metals' moments reversed or lowered, and the others are the lowest from both. It found a state with 0 net unpaired electrons 2.2 kJ/mol under the first search's lowest (1.3% of the first static energy), but nothing else was calculated in that state.", "others_in_kJ_per_mol_above_it": {"0 (opposed spins)": -2, "6": 72, "4 (partly opposed)": 73, "8": 74, "2 (partly opposed)": 75, "0": 439}}, "sublimation": [{"change": "FeMn(acac)3(hfac)2, crystal → FeMn(acac)3(hfac)2, gas", "static_energy_kJ_per_mol": {"rev-vdW-DF2": 167.2, "r²SCAN-D4": 161.5, "r²SCAN+rVV10": 191.1, "PBE0-D4": 151.2, "range": "39.9 kJ/mol, 24% of their mean size"}, "enthalpy_at_298_K_kJ_per_mol_guessed_as_2RT_less": {"rev-vdW-DF2": 162.3, "r²SCAN-D4": 156.5, "r²SCAN+rVV10": 186.1, "PBE0-D4": 146.3, "range": "39.8 kJ/mol, 24% of their mean size"}}], "parts_of_the_first_static_energy_kJ_per_mol": {"parting_the_rigid_molecules_in_rev-vdW-DF2": 181.5, "their_relaxing_in_the_gas_in_rev-vdW-DF2": -14.3, "the_D4_term_of_r²SCAN-D4": 102.1, "the_D4_term_of_PBE0-D4": 163.0}, "in_rev-vdW-DF2": {"mean_bonds_Å": {"measured": {"Mn–O": 2.152, "Fe–O": 1.997}, "relaxed_crystal": {"Mn–O": 2.142, "Fe–O": 2.025}, "gas": {"Mn–O": 2.133, "Fe–O": 2.024}}, "crystal": {"density_g_per_cm3": 1.705, "short_contacts_between_molecules_Å": {"O···H": 2.43, "H···H": 2.16, "F···H": 2.43, "Fe···C": 4.05}, "space_group": "P-1", "hall_symbol": "-P 1", "cell_Å_and_degrees": [9.483, 11.856, 16.168, 99.944, 99.393, 112.411], "fractional_sites": "Fe 0.8132 0.5518 0.6685; Mn 0.7835 0.8186 0.7465; F 0.3901 0.7422 0.8949; F 0.5310 0.6652 0.9684; F 0.5374 0.8493 0.0263; F 0.8973 0.2320 0.9181; F 0.1247 0.2193 0.9311; F 0.0097 0.2052 0.0387; F 0.5724 0.1142 0.7887; F 0.6602 0.2170 0.6937; F 0.4535 0.0340 0.6497; F 0.2114 0.1340 0.7057; F 0.1191 0.0072 0.5743; F 0.0939 0.1858 0.5992; O 0.6703 0.7622 0.8434; O 0.9343 0.9834 0.8473; O 0.6452 0.9200 0.7137; O 0.9062 0.9071 0.6616; O 0.7363 0.5032 0.7705; O 0.9782 0.4905 0.7016; O 0.9103 0.6137 0.5751; O 0.6485 0.4026 0.5832; O 0.9528 0.7334 0.7459; O 0.6455 0.6307 0.6613; C 0.9519 0.4727 0.8434; C 0.1498 0.7760 0.6664; C 0.4199 0.4382 0.5889; C 0.7698 0.9633 0.9468; C 0.8377 0.0823 0.6693; C 0.8075 0.4827 0.8369; C 0.0251 0.4698 0.7749; C 0.0530 0.6941 0.5855; C 0.4978 0.3632 0.5636; C 0.0981 0.7954 0.7411; C 0.4928 0.5648 0.6356; C 0.6680 0.8360 0.9097; C 0.8930 0.0280 0.9112; C 0.7004 0.0271 0.6970; C 0.9324 0.0180 0.6554; C 0.7234 0.4631 0.9079; C 0.1653 0.4381 0.7838; C 0.1167 0.6971 0.5067; C 0.4041 0.2286 0.5120; C 0.2084 0.8944 0.8209; C 0.3931 0.6320 0.6573; C 0.5323 0.7739 0.9511; C 0.9832 0.1718 0.9507; C 0.5982 0.1003 0.7079; C 0.0895 0.0868 0.6329; H 0.0009 0.4523 0.9017; H 0.2710 0.8372 0.6689; H 0.2917 0.3954 0.5670; H 0.7502 0.0144 0.0031; H 0.8714 0.1765 0.6593; H 0.7021 0.5467 0.9311; H 0.7889 0.4441 0.9623; H 0.6069 0.3825 0.8809; H 0.1603 0.3795 0.7218; H 0.1729 0.3895 0.8353; H 0.2741 0.5257 0.7999; H 0.1754 0.6326 0.5014; H 0.2044 0.7921 0.5102; H 0.0208 0.6625 0.4476; H 0.4689 0.2009 0.4680; H 0.2873 0.2130 0.4753; H 0.3887 0.1676 0.5572; H 0.1684 0.9700 0.8348; H 0.3296 0.9352 0.8140; H 0.2046 0.8514 0.8761; H 0.4226 0.6698 0.7282; H 0.2668 0.5699 0.6337; H 0.4208 0.7142 0.6297"}, "gas": {"FeMn(acac)3(hfac)2": {"search": "The learned potential OrbMol-v2 relaxed 24 shaken starts, with any groups turned, and no other isomer tried. DFT relaxed the shape that it has in the crystal's start, and the potential's lowest. They ended within 0.3 kJ/mol.", "ligand_atoms_at_bonding_distance": "Mn has 6 O; Fe has 6 O", "dipole_D_in_r²SCAN": 8.88, "structure_Å": "Fe 2.253 0.503 -2.129; Mn -0.143 -0.286 0.073; F 1.495 -3.183 3.156; F 2.753 -1.513 3.832; F 0.994 -2.105 5.003; F -3.673 0.824 2.755; F -2.426 2.496 3.448; F -2.696 0.726 4.720; F -3.187 -2.411 2.680; F -4.874 -2.567 1.280; F -3.186 -3.960 1.120; F -3.304 2.485 -1.414; F -3.462 1.194 -3.183; F -5.012 1.117 -1.629; O 1.062 -0.833 1.696; O -1.155 0.878 1.535; O -1.500 -1.856 0.476; O -1.589 0.266 -1.327; O 3.511 0.193 -0.592; O 3.225 2.213 -2.392; O 0.892 1.073 -3.446; O 3.137 -0.734 -3.339; O 0.978 1.418 -0.732; O 1.266 -1.199 -1.324; C 4.125 2.450 -0.204; C 0.075 2.975 -2.289; C 2.691 -2.827 -2.314; C -0.487 -0.362 3.471; C -3.490 -0.770 -0.301; C 4.014 1.094 0.169; C 3.781 2.931 -1.476; C 0.224 2.167 -3.435; C 3.337 -2.000 -3.245; C 0.418 2.573 -0.999; C 1.704 -2.420 -1.404; C 0.627 -0.974 2.884; C -1.303 0.516 2.743; C -2.763 -1.709 0.443; C -2.837 0.166 -1.114; C 4.508 0.624 1.507; C 4.062 4.358 -1.857; C -0.446 2.548 -4.724; C 4.328 -2.574 -4.219; C 0.117 3.447 0.180; C 1.107 -3.421 -0.465; C 1.461 -1.949 3.735; C -2.532 1.135 3.433; C -3.520 -2.666 1.381; C -3.672 1.240 -1.834; H 4.590 3.141 0.499; H -0.454 3.922 -2.398; H 2.957 -3.883 -2.314; H -0.742 -0.596 4.500; H -4.572 -0.740 -0.211; H 3.653 0.224 2.074; H 4.994 1.422 2.082; H 5.211 -0.212 1.366; H 4.560 4.916 -1.054; H 3.112 4.853 -2.114; H 4.689 4.377 -2.761; H -1.258 1.829 -4.919; H 0.272 2.466 -5.554; H -0.871 3.559 -4.689; H 4.014 -2.324 -5.243; H 4.429 -3.661 -4.120; H 5.307 -2.097 -4.058; H -0.187 4.456 -0.128; H 1.004 3.502 0.830; H -0.691 2.991 0.775; H 1.349 -3.128 0.570; H 1.484 -4.433 -0.653; H 0.009 -3.410 -0.541"}}}, "run_times": ["r²SCAN single point on a molecule, to choose its spin, in VASP, 13 runs (72 atoms): 282 to 1,188 s each on 32 vCPUs (AMD EPYC, Intel Xeon).", "rev-vdW-DF2 relaxation of a crystal and its cell in VASP, 2 runs (144 atoms): 2,288 to 10,868 s each on 16 vCPUs (AMD EPYC).", "single points on a crystal, up to r²SCAN+rVV10, in VASP (144 atoms): 4,017 s on 16 vCPUs (AMD EPYC).", "single points on a crystal, up to PBE0, in VASP (144 atoms): 27,431 s on 32 vCPUs (Intel Xeon).", "rev-vdW-DF2 single point on a molecule in its crystal's shape, in VASP (72 atoms): 5,573 s on 32 vCPUs (Intel Xeon).", "a search of a molecule's shapes, with the learned potential OrbMol-v2 (72 atoms): 314 s on 8 vCPUs (AMD EPYC).", "rev-vdW-DF2 relaxation of a molecule in VASP, 2 runs (72 atoms): 5,931 to 12,006 s each on 32 vCPUs (AMD EPYC).", "single points on a molecule, up to r²SCAN+rVV10, in VASP (72 atoms): 7,174 s on 32 vCPUs (AMD EPYC).", "single points on a molecule, up to PBE0, in VASP (72 atoms): 11,825 s on 32 vCPUs (AMD EPYC)."]}